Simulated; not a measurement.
{"formula": "Mg15Co", "space_group": "P-6m2", "property": "orbital make-up of the electronic states", "method": {"name": "r²SCAN, with Löwdin's projections of the states", "program": "our DFT code", "known_error": "In our tests on 61 crystals, our DFT code and VASP agreed within 0.05 eV on a centre and 1 point on a share nine times in ten, but another choice of orbitals often changes a share by 10 to 60% of itself, and typically moves a centre by 0.1 eV, or by 0.3 for an early metal's d and 0.7 for a metal's p."}, "notes": ["Our DFT code projects the states on free atoms' orbitals, made orthogonal by Löwdin's method, and our own script averages over energy, so counts and shares are approximate.", "A shell's centre is the mean energy of the middle 80% of its filled states, over all its element's atoms, and its marks are the means around their 10% and 90% points. Its count includes its share of the bonds, so a formally empty shell has one too.", "Energies are from the Fermi level, and states are counted down to −12 eV. A shell may have gaps between its marks, so its centre is a mean and needn't be a level. Weight in a distant band can pull a mark far out, and the centre too.", "Densities of states are of both spins, and are converged to about 5%, except beside narrow peaks and in dips. Those at the Fermi level are averaged over about 0.1 eV, so beside a steep edge they take in its tail.", "The remaining notes are on the crystal's structure and ground state.", "r²SCAN puts the magnetic metals Cr, Fe and Co too low in energy beside many of their compounds, so one that has been made can seem unstable, most of all where that element is among its competing phases.", "r²SCAN can give a metal moments that are too large, or that the real one lacks, and can choose the wrong order."], "caution": "Some of these results are doubtful; see the notes after them.", "values": {"filled_shells": {"Co 3d": {"electrons_per_atom": 7.8, "centre_eV": -2.31, "lower_mark_eV": -3.6, "upper_mark_eV": -0.9}}, "states_at_the_fermi_level_per_eV_per_atom": 0.35, "mean_states_per_eV_per_atom_in_ranges_from_the_fermi_level": {"−1.5 to 0 eV": 0.44, "−0.3 to 0 eV": 0.37, "0 to 0.3 eV": 0.38, "0 to 1.5 eV": 0.46}, "shares_at_the_fermi_level_percent": {"Co 3d": 11, "the rest": 89}, "states_at_the_fermi_level_per_eV_per_atom_of_its_element": {"Co 3d": 0.6}}, "structure": {"cell": {"a": 6.28, "c": 10.074}, "sites": [["Mg", "1a", 0, 0, 0], ["Mg", "2h", "1/3", "2/3", 0.2467], ["Mg", "3j", 0.5018, 0.4982, 0], ["Mg", "3k", 0.4978, 0.5022, 0.5], ["Mg", "6n", 0.8377, 0.1623, 0.2618], ["Co", "1b", 0, 0, 0.5]], "relaxed_in": "r²SCAN", "starting_structure": "a calculated one from the Alexandria database"}, "ground_state": {"method": "r²SCAN", "program": "our DFT code", "energy_above_hull_meV_per_atom": 64, "magnetic_order": "ferromagnetic", "kind_of_order_is_decided_in_this_method": false}, "notes_on_the_results": {"notes": ["Within 1.5 eV of the Fermi level the density of states, per eV and atom and averaged over about 0.1 eV, is highest (0.65) at the lower end of that range. Within 1.5 eV of the Fermi level it is lowest (0.35) at the Fermi level.", "The rest of the states lies in shells that aren't named, such as most elements' outer s, or in no orbital, as between the atoms. At the Fermi level it is so large that the named shells are a poor description. Most metals' empty p shells aren't projected on, so their neighbours' counts and shares take in part of that weight.", "The remaining notes are on the crystal's structure and ground state.", "A distortion to a lower symmetry strains the crystal by up to 0.5% and shifts atoms by up to 0.03 Å, which is averaged out in the structure that is given."]}, "run_times": {"this_property": ["Our DFT code, r²SCAN single point with density of states (32 atoms, 96 k-points, 462-point k-mesh for the density of states, spin-polarised): 13 min on 32 vCPUs (AMD EPYC).", "Our DFT code, r²SCAN single point with density of states (32 atoms, 270 k-points, 462-point k-mesh for the density of states, spin-polarised): 11 min on 16 vCPUs (AMD EPYC).", "Together these used 9.7 vCPU-hours."]}}